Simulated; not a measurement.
{"series": "Loss of NHMe2 from MCl3(NHMe2) as a neutral molecule, in the gas", "what_changes": "the central atom, M", "about": "These values are gathered from the members' own records, and the series may have further members that aren't given here. A pair of members is compared in the methods that have both. The methods disagree on it if two put it in opposite orders, each by more than any stated margin, and it's otherwise too close to tell if one is within that margin. Signs are counted likewise. A percentage is null where the mean size is within the margin. Agreement between methods doesn't show that they're right.", "quantities": [{"quantity": "the reaction's enthalpy at 298 K, in kJ/mol", "methods_and_checks": ["Single points, in Gaussian bases, on PBE0-D3(BJ) structures, with shared vibrational and spin–orbit terms. CCSD(T) is in a triple-zeta basis, with MP2's correction to quadruple zeta. A member may never have been made. The check that follows covers only the members that are marked as within it. On 25 measured binding enthalpies of neutral ligands (mostly CO on transition metals, and amines and ethers on group 13), ωB97M-V is off by a mean of 13 kJ/mol (12%), and misses the marks that were set beforehand."], "members": [{"member": "ScCl3(NHMe2)", "ωB97M-V": 173.5, "PBE0-D3(BJ)": 171.8, "r²SCAN-D4": 170.7, "ωB97M(2)": 179.8, "CCSD(T)": 187.5}, {"member": "YCl3(NHMe2)", "ωB97M-V": 162.2, "PBE0-D3(BJ)": 160.2, "r²SCAN-D4": 159.3, "ωB97M(2)": 165.4, "CCSD(T)": 168.2}, {"member": "LaCl3(NHMe2)", "ωB97M-V": 135.4, "PBE0-D3(BJ)": 133.2, "r²SCAN-D4": 129.3, "ωB97M(2)": 139.6, "CCSD(T)": 141.7}, {"member": "BCl3(NHMe2)", "note": "It's within the check.", "ωB97M-V": 135.0, "PBE0-D3(BJ)": 134.1, "r²SCAN-D4": 127.7, "ωB97M(2)": 138.2, "CCSD(T)": 138.7}, {"member": "AlCl3(NHMe2)", "note": "It's within the check.", "ωB97M-V": 181.5, "PBE0-D3(BJ)": 181.3, "r²SCAN-D4": 180.1, "ωB97M(2)": 183.2, "CCSD(T)": 182.3}, {"member": "GaCl3(NHMe2)", "note": "It's within the check.", "ωB97M-V": 156.6, "PBE0-D3(BJ)": 154.3, "r²SCAN-D4": 156.4, "ωB97M(2)": 160.6, "CCSD(T)": 161.7}, {"member": "InCl3(NHMe2)", "note": "It's within the check.", "ωB97M-V": 145.6, "PBE0-D3(BJ)": 141.4, "r²SCAN-D4": 144.0, "ωB97M(2)": 149.1, "CCSD(T)": 149.1}, {"member": "SbCl3(NHMe2)", "ωB97M-V": 58.0, "PBE0-D3(BJ)": 60.4, "r²SCAN-D4": 59.6, "ωB97M(2)": 58.7, "CCSD(T)": 58.8}], "agreement": {"margin": 4.0, "all methods": {"on_each_member's_sign": {"agree": 8, "disagree": 0}, "on_each_pair's_order": {"agree": 25, "disagree": 1, "too_close_to_tell": 2}}, "PBE0-D3(BJ) against ωB97M-V": {"on_each_member's_sign": {"agree": 8, "disagree": 0}, "on_each_pair's_order": {"agree": 27, "disagree": 0, "too_close_to_tell": 1}, "mean_difference": -1.39, "mean_absolute_difference_as_percent_of_the_mean_size": 1.4, "mean_absolute_difference_in_changes_between_members_as_percent_of_their_mean_size": 5.3}, "r²SCAN-D4 against ωB97M-V": {"on_each_member's_sign": {"agree": 8, "disagree": 0}, "on_each_pair's_order": {"agree": 26, "disagree": 0, "too_close_to_tell": 2}, "mean_difference": -2.59, "mean_absolute_difference_as_percent_of_the_mean_size": 2.1, "mean_absolute_difference_in_changes_between_members_as_percent_of_their_mean_size": 8.5}, "ωB97M(2) against ωB97M-V": {"on_each_member's_sign": {"agree": 8, "disagree": 0}, "on_each_pair's_order": {"agree": 26, "disagree": 0, "too_close_to_tell": 2}, "mean_difference": 3.35, "mean_absolute_difference_as_percent_of_the_mean_size": 2.3, "mean_absolute_difference_in_changes_between_members_as_percent_of_their_mean_size": 4.7}, "CCSD(T) against ωB97M-V": {"on_each_member's_sign": {"agree": 8, "disagree": 0}, "on_each_pair's_order": {"agree": 26, "disagree": 1, "too_close_to_tell": 1}, "mean_difference": 5.02, "mean_absolute_difference_as_percent_of_the_mean_size": 3.5, "mean_absolute_difference_in_changes_between_members_as_percent_of_their_mean_size": 11.2}}}, {"quantity": "the length of the bond that breaks, in Å", "methods_and_checks": ["Relaxed in PBE0-D3(BJ), in the DFT code. On 33 measured gas-phase bond lengths, PBE0-D3(BJ) is off by a mean of 0.009 Å (0.5%), and passes the marks that were set beforehand."], "members": [{"member": "ScCl3(NHMe2)", "PBE0-D3(BJ)": 2.235}, {"member": "YCl3(NHMe2)", "PBE0-D3(BJ)": 2.402}, {"member": "LaCl3(NHMe2)", "PBE0-D3(BJ)": 2.578}, {"member": "BCl3(NHMe2)", "PBE0-D3(BJ)": 1.625}, {"member": "AlCl3(NHMe2)", "PBE0-D3(BJ)": 1.992}, {"member": "GaCl3(NHMe2)", "PBE0-D3(BJ)": 2.049}, {"member": "InCl3(NHMe2)", "PBE0-D3(BJ)": 2.271}, {"member": "SbCl3(NHMe2)", "PBE0-D3(BJ)": 2.598}]}]}